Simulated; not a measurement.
{"formula": "CdTe", "space_group": "F-43m", "property": "relaxed structure and ground state", "method": {"name": "OFR2", "program": "VASP 6.6.1", "in_general": "The crystal is relaxed with density functional theory in VASP, a plane-wave PAW code, using OFR2, a meta-GGA functional that takes the density's Laplacian in place of the orbitals' kinetic energy, with spin. DFT starts from a learned potential's guess (PET-MAD or PET-OMat) where that lies near the starting structure, and from the starting structure too where the guess goes far. A few collinear magnetic orders are tried wherever a moment survives, and the relaxation keeps the starting symmetry unless such an order lowers it. All this is at 0 K, for perfectly ordered crystals, without zero-point energy, spin–orbit coupling, a Hubbard U or long-range dispersion forces. VASP gives the energies, forces and stresses, and our own optimiser moves the atoms and the cell, with the stress corrected for the finite cutoff. In our tests 14 of 17 magnets with up to four atoms gave a result, for 4 to 38 core-hours each, and most larger ones hadn't after three hours on 16 CPUs. Its stress missed its energy's slope by enough to move the volumes of elemental H, Mn and Fe by 4 to 5%, and its forces on Zr were noisy by up to 0.08 eV/Å. Two elements that it doesn't take here converged in it to energies that seem too low by over 0.1 eV per atom, and a compound could do the same.", "caveats": ["Spin–orbit coupling, which is left out, may narrow this gap. In our tests on 257 tellurides, pooled over methods from PBE and r²SCAN to hybrids and G₀W₀, it took 0.2 eV off the gap in the median, and up to 0.6.", "In our tests this functional took one or more elements, which it isn't run on, to energies that seem too low by over 0.1 eV per atom. A compound could do the same."]}, "structure": {"cell": {"a": 6.494}, "sites": [["Cd", "4a", 0, 0, 0], ["Te", "4c", 0.25, 0.25, 0.25]], "relaxed_in": "OFR2", "starting_structure": "a measured one from the Crystallography Open Database", "before_relaxation": {"space_group": "F-43m", "cell": {"a": 6.48}, "sites": [["Cd", "4a", 0, 0, 0], ["Te", "4c", 0.25, 0.25, 0.25]]}}, "values": {"volume_Å3_per_atom": 34.23, "density_g_per_cm3": 5.82, "formation_energy_eV_per_atom": -0.482, "band_gap_eV": 0.95, "least_direct_gap_eV": 0.95, "magnetic_order": "none"}, "measured": ["Measured at an unlisted temperature: a = 6.480 Å (Wyckoff, Crystal Structures, volume 1, 1963; COD 9008840). The relaxed volume is 0.7% larger."], "notes_on_the_results": {"notes": ["Relaxed CdTe: space group F-43m, 2 atoms in the primitive cell, 34.23 Å³ per atom, 5.82 g/cm³", "Neighbours: Cd has 4 Te at 2.81 Å [CdTe₄ tetrahedron]. Te has 4 Cd at 2.81 Å.", "Formation energy: −0.482 eV per atom, from hcp Cd (space group P6_3/mmc) and trigonal Te (space group P3_121).", "Magnetism: no moments survive from a start with parallel spins.", "Band gap (OFR2): 0.95 eV, direct, at Γ. Spin–orbit coupling, which is left out, may narrow this gap. In our tests on 257 tellurides, pooled over methods from PBE and r²SCAN to hybrids and G₀W₀, it took 0.2 eV off the gap in the median, and up to 0.6."]}, "run_times": {"this_calculation": ["VASP, OFR2 single point, 3 runs (2 atoms): from 31 s (4×4×4 k-mesh, spin-polarised, light settings) to 81 s (864 k-points) on 4 vCPUs (AMD EPYC), summing to 2.7 min.", "The learned potential PET-OMat, finite-difference Hessian to precondition DFT's relaxation (2 atoms): 8 s on 4 vCPUs (Intel Xeon).", "VASP, OFR2 relaxation (2 atoms, 5×5×5 k-mesh, 3 steps): 3.4 min on 4 vCPUs (AMD EPYC).", "VASP, OFR2 single point with band energies (2 atoms, 7×7×7 k-mesh, bands at 74 k-points): 66 s on 4 vCPUs (AMD EPYC).", "Together these used 29 vCPU-minutes."]}}